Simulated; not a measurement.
{"material": "amorphous La₉₀Ba₅Hf₅ oxide", "family": "amorphous high-κ oxides", "design": {"base": "La", "second": "Hf", "second_percent": 5, "third": "Ba", "third_percent": 5, "fourth": null, "fourth_percent": 0, "nitrogen": 0}, "nominal_atomic_percent": {"Ba": 2.0, "Hf": 2.0, "La": 36.0, "O": 60.0}, "method": "One cell of this glass, which learned potentials quenched from the melt and DFT then relaxed. One cell's values scatter about the glass's. Springs kept the hot anions from pairing. So fast a quench leaves more disorder than a real glass has, and the composition may really crystallise or unmix. VASP then calculated the cells in r²SCAN+rVV10 at one k-point, without spin. A cell counts as relaxed if no force is over 0.15 eV/Å. A learned potential proposes how the ions follow a strain or a field, and directions in which it slides are pinned. That can leave one cell's modulus a fifth too high. The moduli are Voigt's averages, an upper bound. Neighbours are counted within 1.32 times the cation's usual distance to its three nearest anions, and their means are over the cations. The mean bond length averages each kind of bond's median. The formation energy is from the elements' crystals and molecules, whose runs had their own cutoff and k-meshes, with no correction. The electrons' responses are plain r²SCAN's. The spectrum is of independent electrons on a finer mesh, with the empty bands raised by HSE06's shift. Tauc's line is fitted where α is 30,000 to 200,000 per cm, and no gap is given where it ends well below the cells' lowest transitions. The index is at 633 nm, from ε∞ in a finite field, with that spectrum's dispersion.", "check_against_measurements": {"summary": "Against measurements on dense films and bulk glasses of oxides and oxynitrides, this method's mean error, and its root-mean-square error in a change, were: density 1% low and 5% (45 cases); Young's modulus 18% low and 21% (29 cases); index 1% high and 3% (34 cases); dielectric constant κ 3% low and 37% (76 cases); Tauc gap 13% low and 23% (31 cases, and 1 with no value). Over amorphous materials of all sorts, they were 1% high and 2% for 50 bond lengths, and 1% high and 13% for 53 coordination numbers. No formation energy or thermal conductivity was compared.", "properties": {"density": {"bar": "met", "least_change_taken_as_resolved": "12%"}, "Young's modulus": {"bar": "missed, with an error in a change of 21% (23% among films), against a bar of 11% and 64% for predicting no change", "least_change_taken_as_resolved": "26%"}, "refractive index": {"bar": "missed, with an error in a change of 4.1% among films, against a bar of 3.5% and 19% for predicting no change", "least_change_taken_as_resolved": "7%"}, "dielectric constant κ": {"bar": "missed, with an error in a change of 37% (45% among films), against a bar of 15% and 90% for predicting no change", "least_change_taken_as_resolved": "57%"}, "Tauc gap": {"bar": "missed, with an error in a change of 23%, against a bar of 9% and 39% for predicting no change", "least_change_taken_as_resolved": "26%"}, "mean bond length": {"bar": "missed, with an error in a change of 2.7% among films, against a bar of 2% and 22% for predicting no change", "least_change_taken_as_resolved": "4%"}, "mean coordination number": {"bar": "missed, with an error in a change of 13% (15% among films), against a bar of 10% and 69% for predicting no change", "least_change_taken_as_resolved": "17%"}}}, "known_limit": "In the comparison with measurements, five of nine films with much La or Zr had a calculated κ of 1.6 to 1.8 times the measured one, though two of LaLuO₃ had a third too little. So a rise in κ that comes from adding either may not be real.", "atoms_in_the_cell": {"Ba": 2, "Hf": 2, "La": 36, "O": 60}, "density_g_per_cm3": 5.971, "youngs_modulus_gpa": 73.322, "mean_coordination": 6.05, "mean_bond_length_angstrom": 2.43, "formation_energy_ev_per_atom": -3.608, "static_dielectric_constant": 19.496, "refractive_index": 2.022, "tauc_gap_ev": 4.775, "bulk_modulus_gpa": 74.391, "shear_modulus_gpa": 27.446, "electronic_dielectric_constant": 3.961, "hse06_gap_between_levels_at_gamma_ev": 4.274, "failures": [], "structure_from_the_learned_potential": {"cubic_cell_side_angstrom": 12.243, "positions_angstrom": {"Ba": [[2.933, 11.893, 9.901], [11.409, 3.852, 2.535]], "Hf": [[11.952, 10.71, 7.686], [0.973, 11.345, 0.806]], "La": [[5.998, 5.311, 6.304], [4.428, 1.821, 0.273], [2.889, 3.169, 8.422], [6.235, 10.541, 8.044], [7.868, 5.407, 2.789], [10.314, 9.734, 1.543], [7.497, 0.506, 2.222], [4.284, 5.509, 2.497], [3.937, 11.405, 2.771], [10.582, 6.981, 4.794], [9.318, 1.516, 8.35], [11.852, 2.416, 10.679], [4.473, 8.461, 4.829], [0.534, 10.453, 4.182], [3.128, 8.117, 8.227], [6.441, 11.145, 11.424], [12.202, 5.474, 8.412], [8.456, 2.967, 12.047], [2.053, 5.504, 11.679], [5.291, 1.997, 5.013], [2.375, 2.336, 3.01], [0.401, 8.815, 10.605], [9.193, 8.339, 7.996], [3.731, 9.005, 12.145], [2.087, 5.532, 5.461], [8.755, 2.761, 4.877], [7.485, 7.477, 11.138], [10.602, 6.247, 12.095], [1.102, 7.429, 2.306], [6.115, 2.036, 8.719], [0.132, 1.844, 6.418], [9.682, 11.214, 10.556], [8.832, 4.899, 8.519], [7.232, 8.838, 2.354], [8.97, 11.226, 5.303], [3.048, 11.637, 6.482]], "O": [[1.395, 6.897, 7.359], [2.695, 7.657, 10.489], [10.351, 6.379, 7.161], [6.644, 3.986, 4.411], [7.886, 9.433, 9.784], [4.371, 9.646, 6.926], [0.494, 2.476, 4.212], [2.062, 10.069, 1.936], [11.26, 0.093, 8.6], [8.435, 11.12, 0.383], [9.39, 6.63, 10.037], [0.247, 5.945, 4.037], [5.585, 10.064, 3.406], [3.194, 6.933, 0.98], [3.517, 3.972, 4.163], [10.924, 9.585, 9.123], [7.856, 9.75, 6.61], [1.52, 10.069, 8.334], [11.903, 8.241, 0.498], [11.903, 11.451, 2.345], [5.154, 0.394, 7.151], [9.851, 1.326, 10.739], [10.822, 9.81, 6.269], [4.144, 6.667, 6.473], [6.678, 1.327, 0.049], [0.456, 5.551, 1.059], [7.908, 3.161, 7.046], [2.989, 6.957, 3.786], [5.988, 6.952, 3.365], [4.769, 10.109, 9.935], [3.359, 3.797, 1.086], [4.255, 1.991, 10.119], [1.895, 10.355, 11.491], [7.756, 3.299, 9.835], [4.909, 3.458, 7.136], [1.375, 3.879, 10.051], [1.888, 0.876, 0.834], [8.713, 2.458, 2.298], [11.626, 8.677, 3.413], [8.958, 8.088, 0.427], [4.506, 11.54, 0.393], [5.068, 1.338, 2.594], [6.086, 8.864, 0.225], [10.751, 3.752, 12.043], [7.383, 0.831, 4.594], [1.197, 3.932, 7.002], [10.027, 1.118, 6.079], [8.673, 10.68, 3.167], [2.006, 1.21, 7.881], [0.607, 11.761, 6.133], [8.062, 5.282, 0.447], [3.244, 0.787, 4.568], [8.868, 7.436, 3.303], [11.545, 10.941, 11.885], [2.81, 10.149, 4.637], [9.674, 4.834, 4.125], [0.098, 6.451, 10.513], [10.891, 3.284, 8.682], [7.51, 0.085, 9.18], [7.322, 6.469, 7.808]]}}, "structure_relaxed_by_dft": {"cubic_cell_side_angstrom": 12.239, "positions_angstrom": {"Ba": [[2.929, 11.895, 9.915], [11.381, 3.847, 2.537]], "Hf": [[11.938, 10.676, 7.678], [0.974, 11.335, 0.814]], "La": [[5.988, 5.331, 6.277], [4.421, 1.806, 0.287], [2.879, 3.157, 8.425], [6.233, 10.548, 8.039], [7.875, 5.389, 2.782], [10.323, 9.719, 1.555], [7.499, 0.518, 2.213], [4.291, 5.512, 2.519], [3.916, 11.407, 2.776], [10.578, 6.998, 4.788], [9.304, 1.514, 8.347], [11.864, 2.374, 10.633], [4.475, 8.474, 4.834], [0.527, 10.466, 4.187], [3.122, 8.12, 8.218], [6.454, 11.143, 11.422], [12.182, 5.468, 8.426], [8.485, 2.968, 12.012], [2.04, 5.485, 11.701], [5.29, 1.997, 5.014], [2.348, 2.353, 3.037], [0.406, 8.809, 10.605], [9.186, 8.322, 7.988], [3.759, 8.978, 12.116], [2.082, 5.534, 5.479], [8.757, 2.761, 4.87], [7.504, 7.466, 11.118], [10.609, 6.254, 12.088], [1.119, 7.435, 2.331], [6.111, 2.056, 8.725], [0.115, 1.854, 6.432], [9.693, 11.186, 10.555], [8.806, 4.897, 8.47], [7.231, 8.829, 2.344], [8.971, 11.226, 5.297], [3.036, 11.643, 6.498]], "O": [[1.385, 6.883, 7.372], [2.741, 7.599, 10.469], [10.334, 6.375, 7.144], [6.638, 3.981, 4.392], [7.879, 9.437, 9.765], [4.367, 9.66, 6.926], [0.46, 2.51, 4.226], [2.032, 10.067, 1.962], [11.198, 0.043, 8.58], [8.428, 11.108, 0.394], [9.396, 6.594, 10.007], [0.253, 5.976, 4.068], [5.559, 10.037, 3.369], [3.199, 6.929, 0.986], [3.517, 3.973, 4.175], [10.928, 9.555, 9.128], [7.865, 9.769, 6.624], [1.513, 10.062, 8.338], [11.93, 8.243, 0.51], [11.899, 11.476, 2.351], [5.139, 0.413, 7.147], [9.836, 1.317, 10.725], [10.821, 9.763, 6.262], [4.131, 6.673, 6.49], [6.68, 1.341, 0.049], [0.464, 5.544, 1.1], [7.877, 3.159, 7.025], [3.008, 6.96, 3.802], [6.019, 6.936, 3.408], [4.763, 10.107, 9.927], [3.375, 3.806, 1.088], [4.245, 1.985, 10.124], [1.908, 10.35, 11.503], [7.753, 3.309, 9.823], [4.901, 3.499, 7.152], [1.372, 3.89, 10.043], [1.946, 0.842, 0.895], [8.699, 2.493, 2.286], [11.615, 8.694, 3.417], [9.003, 8.127, 0.336], [4.523, 11.52, 0.399], [5.062, 1.322, 2.602], [6.091, 8.837, 0.221], [10.778, 3.753, 11.987], [7.387, 0.839, 4.583], [1.193, 3.929, 7.008], [10.022, 1.126, 6.062], [8.668, 10.669, 3.168], [1.971, 1.205, 7.927], [0.588, 11.756, 6.144], [8.061, 5.288, 0.441], [3.215, 0.799, 4.584], [8.912, 7.422, 3.191], [11.549, 10.937, 11.875], [2.806, 10.146, 4.65], [9.655, 4.844, 4.149], [0.098, 6.462, 10.521], [10.891, 3.248, 8.61], [7.479, 0.089, 9.174], [7.317, 6.49, 7.785]]}}, "run_times": ["melt and quench on the learned potential PET-MAD-S 1.6 (with VASP's single points, to correct its pressure), 6 runs (100 atoms): 4,330 to 23,404 s each on 4 vCPUs (AMD EPYC, Intel Xeon).", "r²SCAN+rVV10 relaxation in VASP, 6 runs (100 atoms): 646 to 5,078 s each on 16 vCPUs (AMD EPYC, Intel Xeon).", "r²SCAN response to a field in VASP, 4 runs (100 atoms): 3,561 to 5,313 s each on 16 vCPUs (AMD EPYC, Intel Xeon).", "r²SCAN+rVV10 force constants in VASP, 4 runs (100 atoms): 1,838 to 2,742 s each on 16 vCPUs (AMD EPYC, Intel Xeon).", "r²SCAN+rVV10 elastic constants in VASP, 6 runs (100 atoms): 2,102 to 5,603 s each on 16 vCPUs (AMD EPYC, Intel Xeon).", "HSE06 levels in VASP, 4 runs (100 atoms): 402 to 588 s each on 16 vCPUs (AMD EPYC).", "r²SCAN optical spectrum in VASP, 4 runs (100 atoms): 1,530 to 2,342 s each on 16 vCPUs (AMD EPYC, Intel Xeon).", "r²SCAN response to a field in VASP (again, by damped steps, as the Born charges had missed their sum rule) (100 atoms): 6,937 s on 16 vCPUs (AMD EPYC)."]}